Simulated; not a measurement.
{"formula": "AgHf2(PO4)3", "space_group": "R-3c", "property": "large polarons", "method": {"name": "r²SCAN, by Fröhlich's model and Feynman's solution of it, from the band masses, the Born charges and the vibrations at Γ", "program": "dft", "known_error": "In our tests on six simple semiconductors and halides, the electrons' coupling lay within 20% of the value that follows from measurements in five (listed by Devreese, arXiv:cond-mat/0004497) and was half of it in CuCl (whose measured phonon we took from memory), and holes, edges of d or f bands and compounds of Pb, Bi or Po weren't tested."}, "notes": ["Spin–orbit coupling is left out. Where an edge is made of the levels of Hf, other than s levels, it can change that carrier's mass severalfold, and the other values change with the mass.", "Masses are in electron masses, at the polar phonons' energy from each band edge, and α is the Fröhlich coupling. The model leaves out short-range forces, which can trap a carrier whatever its α.", "The remaining notes are on the crystal's structure and ground state.", "r²SCAN puts Cu's and Ag's filled d levels too high, so such a compound's gap is typically 0.8 to 1.5 eV too narrow, and can close."], "caution": "Some of these results are doubtful; see the notes after them.", "structure": {"cell": {"a": 8.83, "c": 22.731}, "sites": [["Ag", "6b", 0, 0, 0], ["Hf", "12c", 0, 0, 0.1451], ["P", "18e", 0.2895, 0, 0.25], ["O", "36f", 0.0177, 0.2, 0.195], ["O", "36f", 0.0247, 0.195, 0.9121]], "relaxed_in": "r²SCAN", "starting_structure": "a calculated one from the Materials Cloud three-dimensional crystals database, as copied in the data set Massive Atomic Diversity"}, "values": {"electron_frohlich_coupling": null, "electron_polaron_binding_meV": null, "electron_polaron_mass_m_e": null, "hole_frohlich_coupling": null, "hole_polaron_binding_meV": null, "hole_polaron_mass_m_e": null, "mean_longitudinal_polar_phonon_meV": null}, "ground_state": {"method": "r²SCAN", "program": "dft", "energy_above_hull_meV_per_atom": 0, "magnetic_order": "none"}, "notes_on_the_results": {"notes": ["A polar vibration is so soft that the coupling depends on small errors in the forces. The lowest polar one lies at 18 cm⁻¹, and its kinetic energy is 95% Ag. Adding (2.5 meV)² to the square of each vibration's energy changes the coupling by more than our limit of 8%.", "ε∞ is 2.94 and ε₀ is 12.1, and 1/ε∞ − 1/ε₀, as a mean over directions, is 0.256. The longitudinal polar modes that screen most lie between 4 and 152 meV. One mean stands for them only roughly. Of all this, only ε∞ counts as a value.", "Electrons, at Γ: the conductivity mass is 0.75, and α uses ⟨√m⟩² = 0.75. Summed over the polar modes, α is 4.67, and with a mean phonon of 44 meV the length √(ħ/2mω) is 10.7 Å. The polaron is bound by 221 meV, and its mass is 2.5. None of these numbers for the electrons counts as a value, since they rest on that soft vibration.", "Holes, at Γ: the conductivity mass is 3.0, and α uses ⟨√m⟩² = 3.4, over 2 bands. Summed over the polar modes, α is 10.11, and with a mean phonon of 43 meV the length √(ħ/2mω) is 5.1 Å. The polaron is bound by 595 meV, and its mass is 660. With the band's anisotropy, the coupling is taken to add to the polaron's mass as α = 11.43 would in a round band. The bands' mixing, which is left out, would make the polaron heavier. By direction and band, the masses run from about 1.4 to 10 or more, so one mass stands for them only roughly. The polaron's binding and mass are unsure, since so strongly coupled a carrier may well trap itself and hop, which a large polaron's model doesn't describe. None of these numbers for the holes counts as a value, since they rest on that soft vibration.", "The lowest vibration at Γ, at 18 cm⁻¹, is too near zero to tell whether the crystal would distort."]}, "run_times": {"this_property": ["r²SCAN DFPT Γ-point phonons, permittivity and Born charges with their ground state (36 atoms, 25 k-points, further k-points of its own for the field's response): 2.9 min on 16 vCPUs (Intel Xeon).", "r²SCAN single point with band energies (36 atoms, 25 k-points, bands at 56 k-points): 22 s on 16 vCPUs (AMD EPYC).", "Together these used 52 vCPU-minutes."]}}